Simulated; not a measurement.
{"formula": "Fr5NpO6", "space_group": "C2/m", "property": "band gap", "method": {"name": "HSE06, without phonons or spin–orbit coupling, but for the values that name the coupling", "program": "dft", "known_error": "In our three tests on gaps that end in an empty f level, HSE06 without spin–orbit coupling lay 0 to 1.1 eV above the measured optical gap."}, "notes": ["The change that spin–orbit coupling makes to the gap is from HSE06 made self-consistent with it.", "Coordinates of k are in the reciprocal axes of the conventional cell.", "The remaining notes are on the crystal's structure and ground state.", "Nearly all the compounds of Fr from which the hull is built are copies of like elements' compounds, so a missing competing phase is likelier than usual."], "values": {"band_gap_eV": 3.19, "gap_type": "indirect, but nearly direct", "valence_top_at": "zone-boundary point k = (0.5, 0.5, −0.5)", "conduction_bottom_at": "zone-boundary point k = (0, 0, 0.5)", "least_direct_gap_eV": 3.2, "least_direct_gap_at": "zone-boundary point k = (0.5, 0.5, −0.5)", "band_gap_with_spin_orbit_eV": 2.81, "gap_type_with_spin_orbit": "indirect", "least_direct_gap_with_spin_orbit_eV": 2.84}, "structure": {"cell": {"a": 7.2, "b": 12.464, "c": 6.943, "beta": 109.47}, "sites": [["Fr", "2a", 0, 0, 0], ["Fr", "4g", 0, 0.3329, 0], ["Fr", "4h", 0, 0.1665, 0.5], ["Np", "2d", 0, 0.5, 0.5], ["O", "4i", 0.3337, 0, 0.6896], ["O", "8j", 0.1744, 0.3861, 0.6781]], "relaxed_in": "r²SCAN+rVV10", "starting_structure": "a guess, made by putting other elements into another crystal's structure, with its cell estimated from like compounds, by learned potentials and a fit to DFT's volumes"}, "ground_state": {"method": "r²SCAN+rVV10", "program": "dft", "energy_above_hull_meV_per_atom": 0, "band_gap_eV": 1.5, "band_gap_with_spin_orbit_eV": 1.2, "magnetic_order": "none"}, "run_times": {"this_property": ["HSE06 single point with band energies (12 atoms, 36 k-points, bands at 4 k-points): 11 min on 32 vCPUs (Intel Xeon).", "HSE06 single point with band energies (12 atoms, 18 k-points, bands at 1 k-point): 2.3 min on 16 vCPUs (Intel Xeon).", "HSE06+SOC single point with band energies (12 atoms, 18 k-points, bands at 1 k-point): 28 min on 16 vCPUs (Intel Xeon).", "Together these used 14 vCPU-hours."]}}